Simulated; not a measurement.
{"material": "amorphous Zr₀.₈Hf₀.₂O₂ on monolayer MoTe₂", "family": "amorphous insulators on monolayer channels", "design": {"channel": "MoTe2", "host": "Zr", "guest": "Hf", "share": 0.2, "nitrogen": 0}, "what": "one periodic stack of amorphous Zr₀.₈Hf₀.₂O₂ and monolayer MoTe₂, with two interfaces", "formula": "Hf9Mo12Zr36H8O94Te24", "method": "A stack is periodic, with one perfect trigonal prismatic sheet of 12 formula units between the two faces of a film of the insulator. The film was melted and quenched alone by the learned potential PET-MAD, with every mass set to 25 u, and four hydrogens on each face, which extra anions balance (two H₂O in an oxide). Restraints kept it within 21 Å, the anions apart, and each hydrogen on an anion near its face. That potential, with D3's dispersion, laid the sheet on the film and set the stack's height. Then r²SCAN+rVV10 relaxed its atoms for up to about eight steps at Γ, and r²SCAN at one other k-point lined up the sheet and the film's middle by the potentials at their atoms. The insulator's edges are medians over 6 cells of the glass alone, which PET-MAD quenched and r²SCAN relaxed. They are from PBE0 with 1/ε∞ of exact exchange, in one snapshot of PET-MAD's zero-point and 300 K vibrations. The sheet is cut from the 2H crystal, as r²SCAN+rVV10 relaxes that. Its edges are the free sheet's in HSE06, each moved as spin–orbit coupling moves r²SCAN's. The code is our DFT code, but for the crystal, the spin–orbit shifts and the glass's ε∞, which are VASP's.", "check_against_measurements": {"summary": "This method failed its check, against 20 barriers for holes by photoemission on MoS₂ and WS₂ of one or more layers. A change of insulator was 1.31 eV off (root mean square), where 0.5 was allowed and predicting no change gives 1.28. The values were 1.0 eV off, and the worst, one each of TiO₂ and ZnO, 2.5 eV. Three changes of channel on silica were 0.95 eV off, against 0.57. Six conduction edges by internal photoemission were from 0.4 eV too low to 1.4 eV too high. These figures are from before hydrogen was tethered to the anions in the melt. The channel's gap, which the barrier for electrons subtracts, is unchecked, as are the density, the permittivity and the bonds.", "properties": {}}, "caveats": ["The barriers rest on the dipoles of the film's faces, which the potential and the assumed amount of hydrogen set, and the standard errors leave that out. The potential feels no long-range field, and nothing keeps a film unpolarised. So a stack's barriers are for the film's middle, between faces whose own can differ by 2 eV. An insulator that is grown on a sheet may meet it quite differently, and its screening of the sheet's gap isn't included.", "A stack has a gap if r²SCAN gives it over 0.3 eV at its one k-point. The others are averaged in, and the mean is unsound if they are the majority.", "By our own rule, a cell is partly crystallised if its cations' strongest Bragg peak is over half a perfect crystal's. Glassy ones have 0.15 to 0.4 of it, and some lie between.", "The hybrid's gaps of these glasses can miss those of real films by about 2 eV either way. Silica's is 9.9 eV against a measured 8.9 (Afanas'ev and Stesmans, 2000).", "The quick quench leaves defects in some films, such as molecules of water, or silicon with under four anions."], "this_stack": {"electron_barrier_ev": 1.128, "hole_barrier_ev": 3.025, "r2scan_gap_at_one_k_point_ev": 1.521}, "mean_of_all_stacks": {"electron_barrier_ev": 1.319, "hole_barrier_ev": 2.832, "percent_with_a_gap": 100.0}, "partly_crystallised": false, "strongest_bragg_peak_of_the_cations": 0.292, "closest_pair_across_without_hydrogen": {"atoms": "Te–O", "angstrom": 2.98}, "hydrogens_on_no_anion": 0, "quench_ps": 13.8, "structure_from_learned_potential": {"lattice_angstrom": [[12.271, 0.0, 0.0], [-6.135, 10.627, 0.0], [0.0, 0.0, 24.694]], "sites_fractional": [["Mo", 0.1717, 0.6735, 0.07], ["Te", 0.8386, 0.338, 0.9979], ["Te", 0.8374, 0.3401, 0.1425], ["Mo", 0.3383, 0.0078, 0.0697], ["Te", 0.0056, 0.675, 0.9976], ["Te", 0.0045, 0.6733, 0.1427], ["Mo", 0.1723, 0.1742, 0.0704], ["Te", 0.8382, 0.8407, 0.9977], ["Te", 0.8376, 0.84, 0.1431], ["Mo", 0.3384, 0.5069, 0.0698], ["Te", 0.0049, 0.1731, 0.9978], ["Te", 0.0051, 0.1734, 0.1433], ["Mo", 0.5049, 0.84, 0.07], ["Te", 0.1711, 0.5063, 0.997], ["Te", 0.1724, 0.5075, 0.1427], ["Mo", 0.505, 0.3432, 0.0686], ["Te", 0.1714, 0.0073, 0.9974], ["Te", 0.1726, 0.0074, 0.1431], ["Mo", 0.6713, 0.6733, 0.0701], ["Te", 0.3368, 0.3401, 0.9963], ["Te", 0.3394, 0.3413, 0.1428], ["Mo", 0.8376, 0.0072, 0.0706], ["Te", 0.5052, 0.6734, 0.997], ["Te", 0.5048, 0.6732, 0.1429], ["Mo", 0.6707, 0.173, 0.0699], ["Te", 0.3384, 0.8402, 0.9974], ["Te", 0.338, 0.8405, 0.1423], ["Mo", 0.8375, 0.5068, 0.0698], ["Te", 0.5051, 0.1742, 0.9966], ["Te", 0.5051, 0.178, 0.1408], ["Mo", 0.0051, 0.8411, 0.0705], ["Te", 0.6721, 0.5085, 0.9964], ["Te", 0.671, 0.5066, 0.1425], ["Mo", 0.0058, 0.3401, 0.0706], ["Te", 0.6714, 0.0063, 0.9973], ["Te", 0.6699, 0.0069, 0.1432], ["Hf", 0.6463, 0.382, 0.497], ["Zr", 0.3689, 0.9358, 0.6816], ["Zr", 0.2022, 0.8185, 0.5061], ["O", 0.7721, 0.5062, 0.3292], ["Zr", 0.5038, 0.0281, 0.5328], ["Zr", 0.4151, 0.1392, 0.2909], ["Zr", 0.1375, 0.9674, 0.6246], ["O", 0.2536, 0.1328, 0.4162], ["O", 0.0214, 0.0199, 0.6697], ["O", 0.3621, 0.4825, 0.5926], ["O", 0.0096, 0.5538, 0.7799], ["O", 0.159, 0.8192, 0.4284], ["Zr", 0.0421, 0.2055, 0.6589], ["Zr", 0.7032, 0.0145, 0.6429], ["Zr", 0.2301, 0.7118, 0.7747], ["O", 0.8153, 0.2782, 0.3428], ["O", 0.4792, 0.1291, 0.7114], ["O", 0.9138, 0.3293, 0.8302], ["O", 0.9818, 0.8168, 0.7104], ["Zr", 0.9836, 0.5047, 0.4993], ["O", 0.0027, 0.933, 0.4156], ["Hf", 0.7028, 0.8425, 0.5452], ["O", 0.5725, 0.647, 0.7805], ["O", 0.0775, 0.8593, 0.3298], ["O", 0.203, 0.5196, 0.7736], ["O", 0.7373, 0.3986, 0.6233], ["O", 0.6782, 0.0463, 0.7714], ["O", 0.0778, 0.893, 0.5134], ["O", 0.6945, 0.8852, 0.8183], ["O", 0.7718, 0.5392, 0.5408], ["O", 0.009, 0.4451, 0.4208], ["Zr", 0.6003, 0.3917, 0.3562], ["Hf", 0.553, 0.2345, 0.628], ["O", 0.9667, 0.5619, 0.667], ["O", 0.7295, 0.3956, 0.4233], ["Zr", 0.8471, 0.8331, 0.6602], ["O", 0.775, 0.5434, 0.7774], ["O", 0.8147, 0.3355, 0.5114], ["O", 0.2441, 0.1251, 0.2871], ["O", 0.4175, 0.4086, 0.7576], ["Zr", 0.4145, 0.1059, 0.4228], ["O", 0.2142, 0.7366, 0.6952], ["O", 0.3376, 0.7815, 0.298], ["O", 0.3149, 0.001, 0.3545], ["O", 0.3864, 0.8421, 0.5125], ["Zr", 0.8978, 0.7283, 0.5313], ["Zr", 0.4454, 0.6468, 0.6386], ["O", 0.7956, 0.7904, 0.484], ["O", 0.2323, 0.2634, 0.6765], ["O", 0.5807, 0.0005, 0.324], ["O", 0.3936, 0.7186, 0.8149], ["O", 0.5115, 0.3229, 0.2859], ["Zr", 0.5372, 0.8391, 0.7623], ["Zr", 0.3151, 0.2942, 0.5928], ["O", 0.1383, 0.297, 0.5895], ["O", 0.4188, 0.6749, 0.715], ["O", 0.5571, 0.7487, 0.2842], ["O", 0.5444, 0.1909, 0.3581], ["O", 0.4625, 0.0351, 0.6112], ["O", 0.2254, 0.3547, 0.4016], ["Hf", 0.6532, 0.1825, 0.744], ["O", 0.7335, 0.8748, 0.7113], ["O", 0.857, 0.112, 0.6939], ["O", 0.1667, 0.102, 0.5729], ["Zr", 0.3593, 0.2333, 0.7196], ["O", 0.3532, 0.7854, 0.3978], ["O", 0.2303, 0.9852, 0.6966], ["O", 0.6964, 0.9355, 0.3905], ["O", 0.2196, 0.8531, 0.6035], ["O", 0.0271, 0.2065, 0.7633], ["O", 0.0023, 0.1107, 0.3568], ["O", 0.3868, 0.8864, 0.7614], ["O", 0.7767, 0.6331, 0.6841], ["O", 0.5738, 0.5119, 0.482], ["O", 0.5626, 0.3656, 0.6919], ["O", 0.0297, 0.4761, 0.5821], ["O", 0.6479, 0.276, 0.8072], ["Zr", 0.1434, 0.0393, 0.351], ["Zr", 0.6109, 0.5305, 0.7377], ["O", 0.5183, 0.4881, 0.3825], ["O", 0.8181, 0.9523, 0.6085], ["O", 0.4893, 0.2914, 0.4412], ["O", 0.9251, 0.6314, 0.456], ["Zr", 0.2007, 0.4679, 0.5554], ["O", 0.1192, 0.7976, 0.7888], ["Zr", 0.8455, 0.1877, 0.5231], ["Zr", 0.6858, 0.1191, 0.3808], ["Zr", 0.2106, 0.7945, 0.3541], ["O", 0.0393, 0.3467, 0.5031], ["Zr", 0.3794, 0.3922, 0.4453], ["O", 0.2994, 0.2716, 0.5082], ["O", 0.3468, 0.4757, 0.8645], ["Hf", 0.8739, 0.358, 0.6464], ["O", 0.0359, 0.3653, 0.6823], ["Hf", 0.8391, 0.0165, 0.7654], ["O", 0.8543, 0.1655, 0.43], ["O", 0.1871, 0.6251, 0.4954], ["Zr", 0.8788, 0.4523, 0.3693], ["O", 0.0379, 0.674, 0.5473], ["Zr", 0.0206, 0.3855, 0.7649], ["O", 0.5722, 0.8073, 0.6049], ["O", 0.743, 0.7155, 0.5856], ["O", 0.8218, 0.494, 0.8911], ["O", 0.0401, 0.1393, 0.4657], ["O", 0.6696, 0.0443, 0.5586], ["Zr", 0.1559, 0.0787, 0.4896], ["Zr", 0.6281, 0.6609, 0.4321], ["Zr", 0.6722, 0.5264, 0.6149], ["O", 0.7774, 0.7218, 0.3824], ["O", 0.8138, 0.0044, 0.5029], ["Zr", 0.0528, 0.2996, 0.4253], ["O", 0.5225, 0.3785, 0.5816], ["Zr", 0.1077, 0.9515, 0.7644], ["O", 0.9575, 0.9615, 0.7901], ["O", 0.891, 0.2171, 0.6013], ["Zr", 0.8642, 0.9877, 0.4276], ["Zr", 0.1252, 0.6574, 0.6209], ["Zr", 0.3807, 0.6973, 0.4644], ["O", 0.8327, 0.343, 0.7307], ["O", 0.4509, 0.0306, 0.2432], ["O", 0.034, 0.6391, 0.3531], ["O", 0.2715, 0.6271, 0.6066], ["O", 0.5648, 0.0793, 0.4483], ["O", 0.5561, 0.5755, 0.6632], ["O", 0.2432, 0.1304, 0.7782], ["O", 0.4867, 0.6821, 0.3988], ["O", 0.5382, 0.9268, 0.6862], ["Hf", 0.3814, 0.5463, 0.7915], ["Zr", 0.935, 0.6421, 0.7325], ["Hf", 0.8166, 0.4192, 0.8209], ["O", 0.9698, 0.8169, 0.6055], ["O", 0.3652, 0.1831, 0.6355], ["O", 0.323, 0.5128, 0.4866], ["O", 0.6921, 0.1857, 0.6577], ["Zr", 0.9497, 0.7476, 0.3916], ["O", 0.5577, 0.7478, 0.4936], ["O", 0.5709, 0.2191, 0.5415], ["O", 0.3309, 0.0218, 0.4966], ["Hf", 0.5089, 0.8194, 0.3437], ["H", 0.9704, 0.1274, 0.324], ["H", 0.3478, 0.8045, 0.2602], ["H", 0.5538, 0.6688, 0.2839], ["H", 0.5101, 0.0141, 0.2634], ["H", 0.092, 0.1967, 0.7813], ["H", 0.6971, 0.8091, 0.8254], ["H", 0.3307, 0.5141, 0.8951], ["H", 0.8762, 0.4994, 0.9202]]}, "structure_after_r2scan": {"lattice_angstrom": [[12.271, 0.0, 0.0], [-6.135, 10.627, 0.0], [0.0, 0.0, 24.694]], "sites_fractional": [["Mo", 0.1008, 0.6738, 0.0818], ["Te", 0.7637, 0.3376, 0.01], ["Te", 0.7655, 0.3406, 0.1565], ["Mo", 0.2623, 0.0062, 0.0824], ["Te", 0.9316, 0.6732, 0.0106], ["Te", 0.932, 0.6744, 0.1538], ["Mo", 0.1022, 0.1749, 0.0814], ["Te", 0.7667, 0.8414, 0.0077], ["Te", 0.7666, 0.8415, 0.1548], ["Mo", 0.2626, 0.506, 0.0812], ["Te", 0.9337, 0.1761, 0.0096], ["Te", 0.9333, 0.1739, 0.1537], ["Mo", 0.4335, 0.8437, 0.082], ["Te", 0.0973, 0.5073, 0.0082], ["Te", 0.0997, 0.5085, 0.1554], ["Mo", 0.4331, 0.3478, 0.0813], ["Te", 0.0997, 0.008, 0.0082], ["Te", 0.0976, 0.0078, 0.1555], ["Mo", 0.6022, 0.6751, 0.0812], ["Te", 0.2659, 0.3424, 0.0079], ["Te", 0.2656, 0.3428, 0.1549], ["Mo", 0.7655, 0.0058, 0.081], ["Te", 0.4327, 0.6752, 0.0094], ["Te", 0.432, 0.6735, 0.1531], ["Mo", 0.6008, 0.173, 0.0835], ["Te", 0.2661, 0.8419, 0.0091], ["Te", 0.2654, 0.8408, 0.1548], ["Mo", 0.7622, 0.5041, 0.0823], ["Te", 0.4331, 0.1754, 0.011], ["Te", 0.4312, 0.1795, 0.1525], ["Mo", 0.9328, 0.8438, 0.0814], ["Te", 0.6008, 0.509, 0.0078], ["Te", 0.5995, 0.51, 0.1555], ["Mo", 0.9325, 0.3434, 0.0826], ["Te", 0.5995, 0.0086, 0.0087], ["Te", 0.6024, 0.006, 0.1551], ["Hf", 0.6476, 0.3842, 0.4967], ["Zr", 0.3917, 0.931, 0.6754], ["Zr", 0.2259, 0.8175, 0.5038], ["O", 0.7957, 0.5684, 0.3596], ["Zr", 0.5327, 0.03, 0.526], ["Zr", 0.434, 0.1633, 0.287], ["Zr", 0.1599, 0.9616, 0.6154], ["O", 0.2639, 0.1342, 0.4173], ["O", 0.0426, 0.0069, 0.665], ["O", 0.3882, 0.4833, 0.5873], ["O", 0.012, 0.5422, 0.7805], ["O", 0.1725, 0.8247, 0.4274], ["Zr", 0.0612, 0.1994, 0.6553], ["Zr", 0.7251, 0.0082, 0.6349], ["Zr", 0.2584, 0.7177, 0.7718], ["O", 0.8151, 0.3107, 0.3395], ["O", 0.501, 0.1246, 0.7045], ["O", 0.9242, 0.3147, 0.824], ["O", 0.9846, 0.8026, 0.7177], ["Zr", 0.0012, 0.4949, 0.4995], ["O", 0.0256, 0.9454, 0.4212], ["Hf", 0.7274, 0.8286, 0.5398], ["O", 0.5872, 0.6423, 0.7786], ["O", 0.0801, 0.8629, 0.3316], ["O", 0.2188, 0.5232, 0.7685], ["O", 0.7543, 0.3903, 0.622], ["O", 0.7001, 0.0399, 0.7665], ["O", 0.0998, 0.8942, 0.5194], ["O", 0.7176, 0.8804, 0.8148], ["O", 0.7917, 0.5277, 0.5398], ["O", 0.0238, 0.447, 0.4183], ["Zr", 0.6207, 0.4016, 0.3613], ["Hf", 0.5715, 0.2264, 0.6231], ["O", 0.9863, 0.5536, 0.6646], ["O", 0.7415, 0.3882, 0.4283], ["Zr", 0.8704, 0.8269, 0.6584], ["O", 0.7825, 0.5294, 0.7761], ["O", 0.8499, 0.3204, 0.5145], ["O", 0.2625, 0.146, 0.2892], ["O", 0.4338, 0.4045, 0.754], ["Zr", 0.4224, 0.1046, 0.4203], ["O", 0.2357, 0.7341, 0.6917], ["O", 0.3521, 0.7949, 0.2959], ["O", 0.3234, 0.0076, 0.3509], ["O", 0.4128, 0.8435, 0.5081], ["Zr", 0.9197, 0.7169, 0.5329], ["Zr", 0.4674, 0.6455, 0.6345], ["O", 0.8097, 0.7568, 0.4849], ["O", 0.2525, 0.2594, 0.672], ["O", 0.5972, 0.0198, 0.3183], ["O", 0.4181, 0.7195, 0.8103], ["O", 0.5507, 0.3492, 0.2879], ["Zr", 0.5632, 0.8337, 0.7577], ["Zr", 0.3317, 0.2909, 0.5885], ["O", 0.1616, 0.3034, 0.5876], ["O", 0.4381, 0.6689, 0.7113], ["O", 0.5808, 0.7727, 0.2805], ["O", 0.5523, 0.1981, 0.3569], ["O", 0.4881, 0.0295, 0.6054], ["O", 0.236, 0.3477, 0.3955], ["Hf", 0.6745, 0.1755, 0.7388], ["O", 0.758, 0.8645, 0.7094], ["O", 0.8761, 0.0982, 0.6887], ["O", 0.1746, 0.1035, 0.5702], ["Zr", 0.3803, 0.2314, 0.714], ["O", 0.3693, 0.7952, 0.3954], ["O", 0.2437, 0.9691, 0.6893], ["O", 0.7008, 0.9525, 0.3843], ["O", 0.2469, 0.8485, 0.5974], ["O", 0.0479, 0.2061, 0.7572], ["O", 0.0154, 0.1086, 0.3519], ["O", 0.4149, 0.8868, 0.755], ["O", 0.7917, 0.6203, 0.6827], ["O", 0.589, 0.5118, 0.4787], ["O", 0.5771, 0.3614, 0.6862], ["O", 0.0544, 0.4724, 0.5808], ["O", 0.6649, 0.2654, 0.8017], ["Zr", 0.1589, 0.0455, 0.3499], ["Zr", 0.6246, 0.5253, 0.7359], ["O", 0.5286, 0.4927, 0.3804], ["O", 0.8417, 0.9448, 0.6016], ["O", 0.4991, 0.2939, 0.437], ["O", 0.9461, 0.6281, 0.4527], ["Zr", 0.2274, 0.4714, 0.5513], ["O", 0.154, 0.8021, 0.7888], ["Zr", 0.8846, 0.1766, 0.5186], ["Zr", 0.6992, 0.1371, 0.376], ["Zr", 0.2231, 0.8027, 0.3525], ["O", 0.0729, 0.3578, 0.4979], ["Zr", 0.3868, 0.389, 0.4411], ["O", 0.3097, 0.2709, 0.5051], ["O", 0.3422, 0.4713, 0.8587], ["Hf", 0.894, 0.3502, 0.64], ["O", 0.0515, 0.3562, 0.6789], ["Hf", 0.8623, 0.0123, 0.7623], ["O", 0.8709, 0.1721, 0.421], ["O", 0.2114, 0.6286, 0.4919], ["Zr", 0.9003, 0.4759, 0.3756], ["O", 0.0599, 0.6669, 0.5445], ["Zr", 0.035, 0.3837, 0.761], ["O", 0.5973, 0.8022, 0.5985], ["O", 0.7685, 0.708, 0.5865], ["O", 0.8297, 0.4735, 0.8921], ["O", 0.0428, 0.1469, 0.4684], ["O", 0.6989, 0.0453, 0.5517], ["Zr", 0.1555, 0.0748, 0.487], ["Zr", 0.6429, 0.663, 0.4265], ["Zr", 0.6895, 0.5178, 0.6145], ["O", 0.8025, 0.7918, 0.3843], ["O", 0.8223, 0.9828, 0.4913], ["Zr", 0.0669, 0.3025, 0.4201], ["O", 0.5406, 0.3757, 0.5762], ["Zr", 0.1314, 0.9456, 0.7608], ["O", 0.9896, 0.9707, 0.7878], ["O", 0.9178, 0.2053, 0.5982], ["Zr", 0.869, 0.9845, 0.4141], ["Zr", 0.1458, 0.6541, 0.619], ["Zr", 0.4019, 0.702, 0.4589], ["O", 0.8503, 0.3349, 0.7243], ["O", 0.4645, 0.0447, 0.2456], ["O", 0.0487, 0.6471, 0.3499], ["O", 0.2946, 0.6267, 0.6039], ["O", 0.5771, 0.0821, 0.4425], ["O", 0.5763, 0.5738, 0.661], ["O", 0.2699, 0.1245, 0.7719], ["O", 0.5069, 0.6943, 0.3928], ["O", 0.562, 0.9186, 0.6798], ["Hf", 0.3937, 0.5433, 0.7882], ["Zr", 0.941, 0.6258, 0.7297], ["Hf", 0.8301, 0.4098, 0.821], ["O", 0.9956, 0.7963, 0.6103], ["O", 0.3813, 0.1741, 0.6288], ["O", 0.3465, 0.5165, 0.4806], ["O", 0.7144, 0.1779, 0.6514], ["Zr", 0.9542, 0.7519, 0.3922], ["O", 0.5807, 0.7427, 0.4877], ["O", 0.5901, 0.2178, 0.5377], ["O", 0.3529, 0.019, 0.4944], ["Hf", 0.5271, 0.8371, 0.3401], ["H", 0.991, 0.1284, 0.3177], ["H", 0.3593, 0.8215, 0.2585], ["H", 0.5586, 0.6893, 0.2692], ["H", 0.5214, 0.0282, 0.2695], ["H", 0.1106, 0.1944, 0.7761], ["H", 0.7166, 0.803, 0.8235], ["H", 0.3404, 0.445, 0.8955], ["H", 0.8609, 0.5469, 0.9147]]}, "definitions": "The barrier for holes is the channel's valence edge less the insulator's, and that for electrons is the insulator's conduction edge less the channel's. By our own rule, the glass's valence edge passes over one filled level for every 20 anions, which in oxides usually puts it 0.2 to 0.7 eV under the highest, and with nitrogen can put it further. Its conduction edge passes over up to as many empty levels that are spread over fewer than ten atoms.", "run_times": ["r²SCAN and HSE06 on the channel in our DFT code, 2 runs (3 to 12 atoms): 17 to 235 s each on 16 vCPUs (AMD EPYC, Intel Xeon).", "melt, quench and vibrations of the glass with PET-MAD, 6 runs (105 atoms): 776 to 2,480 s each on 4 vCPUs (AMD EPYC, Intel Xeon).", "r²SCAN relaxation of the glass in our DFT code, 6 runs (105 atoms): 126 to 591 s each on 16 vCPUs (AMD EPYC, Intel Xeon).", "levels of the glass in our DFT code, once with HSE06 and twice with dielectric-dependent PBE0, 6 runs (105 atoms): 230 to 538 s each on 16 vCPUs (AMD EPYC, Intel Xeon).", "melt and quench of the film with PET-MAD, 16 runs (147 atoms): 1,835 to 2,828 s each on 4 vCPUs (AMD EPYC).", "relaxation of the sheet on the film with PET-MAD and D3, 16 runs (183 atoms): 427 to 853 s each on 4 vCPUs (AMD EPYC).", "r²SCAN+rVV10 relaxation of the stack in our DFT code, 16 runs (183 atoms): 110 to 487 s each on 16 vCPUs (AMD EPYC, Intel Xeon)."]}